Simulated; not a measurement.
{"formula": "ZnSb", "space_group": "Pbca", "property": "sound speeds, the Debye temperature, and rough estimates of the thermal conductivity", "method": {"name": "Christoffel's equation for sound, starting from the crystal as relaxed in revPBE", "program": "dft", "run_in": "revPBE", "by_quantity": ["Debye temperature, longitudinal speed of sound, transverse speed of sound: revPBE, from the elastic constants"], "in_general": "The elastic constants, from strained cells in the ground state's own method, give the speeds and the Debye temperature. Cahill's model gives the conductivity of a glass, and Slack's formula a rough one for the crystal, with no scattering calculated and the anharmonicity guessed from Poisson's ratio. In our test on 51 measured crystals, with r²SCAN's elastic constants, Slack's was typically off by a factor of 2.6, either way. The ground state's own program gives the stresses. Our own scripts fit the elastic constants to them, and apply the published formulas."}, "values": {"longitudinal_sound_speed_of_a_polycrystal_in_km/s": 3.62, "shear_sound_speed_of_a_polycrystal_in_km/s": 2.11, "Debye_mean_of_the_sound_speeds_in_km/s": 2.33, "highest_sound_speed_in_any_direction_in_km/s": 3.8, "lowest_sound_speed_in_any_direction_in_km/s": 1.76, "acoustic_impedance_of_a_polycrystal_in_MRayl": 21.7, "Debye_temperature_from_the_elastic_constants_in_K": 235, "least_lattice_thermal_conductivity_at_300_K_by_Cahill's_model_in_W/(m_K)": 0.48, "lattice_thermal_conductivity_at_300_K_by_Slack's_formula_in_W/(m_K)": 2.8}, "structure": {"cell": {"a": 6.339, "b": 7.887, "c": 8.295}, "sites": [["Zn", "8c", 0.041, 0.1072, 0.1279], ["Sb", "8c", 0.1412, 0.5823, 0.8914]], "relaxed_in": "revPBE", "starting_structure": "a measured one from the Crystallography Open Database"}, "notes_on_the_results": {"notes": ["Sound, from the elastic constants by the DFT code's revPBE: in a polycrystal 3.62 km/s lengthwise and 2.11 in shear, from a bulk modulus of 43.0 GPa, a shear modulus of 26.7 GPa and a density of 6.00 g/cm³. Its acoustic impedance is 21.7 MRayl.", "The three waves' speeds in km/s are 3.50, 2.44 and 2.17 along a; 3.78, 2.17 and 1.76 along b; 3.61, 2.44 and 1.76 along c. Over all directions they range from 1.76 to 3.80.", "Debye temperature: 235 K, from a mean speed of 2.33 km/s, which is over the single crystal's directions and weights the slowest waves most.", "Cahill's model gives 0.48 W/(m K) at 300 K for the conductivity that its lattice would have as a glass, which is roughly the least that it could have.", "Slack's formula gives 2.8 W/(m K) at 300 K, for 16 atoms in the primitive cell and a Grüneisen parameter of 1.47, which is only guessed from Poisson's ratio, 0.24. No scattering of phonons was calculated."]}, "run_times": {"this_calculation": ["revPBE relaxation in a fixed cell for the elastic constants, 6 runs (16 atoms, 792 k-points): from 1.8 min (5 steps) to 3.8 min (6 steps) on 16 vCPUs (AMD EPYC), summing to 15 min."]}}